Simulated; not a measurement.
{"formula": "C10H2I2O2S2", "space_group": "P2_1/c", "property": "refractive index and optical absorption", "method": {"name": "r²SCAN+rVV10 by independent particles, moved to HSE06's gap, without excitons, local fields, phonons or spin–orbit coupling", "program": "dft", "known_error": "In our tests on three crystals of molecules or rare-gas atoms the refractive index was 6 to 9% too high, partly because their relaxed cells are denser than the measured ones."}, "notes": ["Local fields, which are strong in a molecule or a molecular ion, would lower the index most along its bonds, and can halve the birefringence, though they hardly changed a carbonate's. If p, d or f levels of I form a band edge, spin–orbit coupling mixes them, which can brighten a weak or forbidden transition, though not one that parity forbids, and can shrink the spread between polarisations.", "The onsets rest on HSE06's gap, which is too narrow in such crystals, and leave out excitons, which lower a real edge and so take back much of that error, or reverse it. In our two tests, that gap lay 0.3 and 0.4 eV above the measured edge of absorption.", "Coordinates of k are in the reciprocal axes of the conventional cell."], "caution": "The crystal's structure or ground state is in some doubt; see the notes after the results.", "structure": {"cell": {"a": 4.109, "b": 6.634, "c": 21.345, "beta": 99.88}, "sites": [["C", "4e", 0.0635, 0.1608, 0.1267], ["C", "4e", 0.0704, 0.6839, 0.9703], ["C", "4e", 0.1131, 0.6442, 0.4339], ["C", "4e", 0.1376, 0.0409, 0.563], ["C", "4e", 0.2311, 0.6481, 0.0368], ["H", "4e", 0.2701, 0.5171, 0.4503], ["O", "4e", 0.4301, 0.7339, 0.5665], ["S", "4e", 0.2783, 0.1166, 0.6396], ["I", "4e", 0.0644, 0.5457, 0.6991]], "relaxed_in": "r²SCAN+rVV10", "starting_structure": "a measured one from the Crystallography Open Database"}, "values": {"refractive_index_at_long_wavelengths": 2.13, "electronic_permittivity": 4.55, "refractive_index_at_589_nm": 2.47, "refractive_index_at_589_nm_by_polarisation": {"at 3° from a": 2.03, "nearly perpendicular to the ab plane": 2.62, "along b": 2.72}, "birefringence_at_long_wavelengths": 0.417, "birefringence_at_589_nm": 0.695, "abbe_number": null, "onset_of_direct_absorption_at_1_per_μm_eV": 1.75, "onset_above_band_gap_eV": 0.1, "onset_of_direct_absorption_at_10_per_μm_eV": 2.08, "direct_absorption_at_589_nm_per_μm": 11, "efficiency_of_an_ideal_solar_cell_0.5_μm_thick_by_direct_absorption_percent": 24.6}, "ground_state": {"method": "r²SCAN+rVV10", "program": "dft", "energy_above_hull_meV_per_atom": 322, "magnetic_order": "none"}, "notes_on_the_results": {"notes": ["Every transition is moved up by 0.57 eV, which makes the least direct gap 1.65 eV, as in HSE06. That is also its band gap.", "The transition across r²SCAN+rVV10's least direct gap, at a point near k = (0, 0.17, 0), is forbidden or nearly so: its Kane energy 2|p|²/m is under 0.01 eV. The first transition at that point whose mean Kane energy is 1 eV or more lies 1.95 eV higher.", "Some polarisation reaches 1 per μm at 1.72 eV, and at 2.08 eV all of them do, a spread of 0.36 eV. The first polarisation lies at 39° from c and the last at 42° from a, 83° apart. In between, the strongest absorption falls back to 1.8 per μm, at 1.97 eV.", "Up to 9 eV, the mean ε₂, smoothed by 0.1 eV, has 5 peaks, of which the lowest in energy and the most prominent are 1.9 at 2.2 eV, 4.0 at 4.3 eV, 3.2 at 6.8 eV and 4.4 at 8.1 eV.", "Light of 589 nm lies above the direct gap, so the index there is the real part of a complex one, which we haven't tested and which can change fast with the wavelength. The mean index doesn't rise from 656 nm to 486, where it is 2.40 and 2.24, so it has no Abbe number.", "Sunlight (AM1.5G) offers 24.2 mA/cm² above the band gap of 1.65 eV, of which a film 500 nm thick on a mirror, with no reflection at its front, absorbs 19.9. With only the radiative loss of a perfect absorber with that gap, a film's efficiency would be 24.6%.", "The remaining notes are on the crystal's structure and ground state.", "In our tests on crystals of molecules, so narrow a gap in r²SCAN+rVV10 was typically 25 to 40% narrower than HSE06's, which may itself be too narrow."]}, "run_times": {"this_property": ["HSE06 single point with band energies (36 atoms, 24 k-points, bands at 5 k-points): 39 s on 32 vCPUs (Intel Xeon).", "r²SCAN+rVV10 single point with independent-particle optics (36 atoms, 30 k-points, 218 bands, k·p interpolation between the k-points): 70 s on 16 vCPUs (Intel Xeon).", "r²SCAN+rVV10 single point with independent-particle optics (36 atoms, 30 k-points, 1 k-point for the optics, 48 empty bands): 43 s on 16 vCPUs (Intel Xeon).", "Together these used 51 vCPU-minutes."]}}